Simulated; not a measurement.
{"formula": "Ta5MnRu4", "space_group": "P4/mmm", "property": "magnetic ground state among collinear orders", "method": {"name": "r²SCAN", "program": "dft", "known_error": "On metals with no moment on V to Ni or in an f shell in our tests, it told rightly whether a magnet has a net moment or is an antiferromagnet in 4 of 7, gave moments to 7 of 18 that have no magnetic order, and made weak magnets' moments several times too large. Its competing phases and elements may have used any of our builds. Put on one zero, their energies agreed within 0.13 meV per atom in nine of ten, but about one magnetic run in fifty ended in another state."}, "notes": ["The moments are spins alone, and a site's is that within a sphere whose radius is about 0.4 of its atom's shortest bond.", "A label such as Ru1 counts that element's sites, in the structure's order.", "The values with spin–orbit coupling rest on a further run, with no atom moved and the spins started along c. All the others leave it out."], "values": {"magnetic_order": "antiferromagnetic", "kind_of_order_is_decided_in_this_method": false, "net_moment_μB_per_formula_unit": 0.0, "site_moments_μB": {"Mn": [0.04, -0.04], "Ru1": [0.13, -0.13], "Ru2": [0.11, -0.11]}, "with_spin_orbit": {"sizes_of_spin_moments_μB": {"Ru": 0.13}}, "without_it_on_the_same_k_points": {"sizes_of_spin_moments_μB": {"Ru": 0.15}}}, "structure": {"cell": {"a": 3.052, "c": 16.569}, "sites": [["Ta", "1a", 0, 0, 0], ["Ta", "2g", 0, 0, 0.205], ["Ta", "2g", 0, 0, 0.408], ["Mn", "1d", 0.5, 0.5, 0.5], ["Ru", "2h", 0.5, 0.5, 0.0969], ["Ru", "2h", 0.5, 0.5, 0.3122]], "relaxed_in": "r²SCAN", "starting_structure": "a calculated one from the Alexandria database"}, "ground_state": {"method": "r²SCAN", "program": "dft", "energy_above_hull_meV_per_atom": 69}, "notes_on_the_results": {"notes": ["The magnetic order is undecided, since the lowest states are too close to rank with confidence. The values are for one of them. Spins are parallel out to 3.05 Å, and opposed in all of the Ru1–Ru1 pairs at 3.21 Å and in none of the Ru1–Ru2 pairs at 3.57 Å. DFT often gives a metal weak moments that the real one lacks, so this one's may not be real.", "This is the lowest state found from 11 collinear starts. With the two compared states relaxed and with the full k-points, this state lies 0.4 meV per Ru below the state without moments."]}}